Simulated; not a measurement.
{"material": "amorphous SiO₂/largely crystalline HfO₂ with an oxide layer of 50% Ce and 50% Sr", "family": "dipole layers between amorphous silica and largely crystalline hafnia", "design": {"dopant": "Sr", "codopant": "Ce", "share": 50}, "added_cations_1e14_per_cm2": {"Ce": 3.63, "Sr": 3.63}, "method": "Learned potentials made this structure. NEP89 quenched the two films, and PET-MAD relaxed them, and then, with every mass set to 25 u, melted the middle of the stack at 5000 K, held it at 3200 K for 4.5 ps, cooled it to 1400 K in 9 ps and then to 100 K, and relaxed it. r²SCAN at 500 eV (PAW, Γ point, dipole correction) then relaxed it for up to 12 steps, towards 0.12 eV/Å. Atoms tagged 0 stayed where the potentials put them, and those tagged 2 moved as one body. The undoped stacks' and crystalline oxides' values were calculated beforehand in the DFT code, with the same PAW files. A threshold shift is the vacuum step of a blank, which is the same stack with a layer of HfO₂, less this stack's.", "check_against_measurements": "This method missed its check: for six elements, differences between mean shifts were 0.32 V off, where 0.25 was allowed and predicting no change gives 0.44. That supports a large change's direction, and not its size. The other quantities are unchecked. No measured shift was compared for Ce. Measured with Sr alone, in other stacks: the most negative of five caps of unknown dose (Kirsch et al., Applied Physics Letters, 2008), whose shifts were 0.25 to 0.6 V in size (Sivasubramani et al., VLSI Symposium 2007).", "limits": "There is no silicon channel, gate metal or fixed charge, and the layer was put at the interface by hand. The potentials have no explicit long-range electrostatics. PET-MAD's energies favour large dipoles more than r²SCAN's do, so it probably exaggerates differences between layers. The slab's free faces can set its gap. The melt's height is fixed by an assumed volume for each oxide, which the added thickness mostly repeats.", "note": "This is one small glass. Its step scatters from glass to glass by 0.6 to 1.2 V, depending on the layer, so only the mean of many is a prediction. A state's shares are as the DFT code divides it among the atoms, and another division would give other shares.", "zero_of_the_shifts": "The blank only adds HfO₂ to HfO₂, which should shift nothing, yet its vacuum step lies 0.26 ± 0.05 V from that of the stack with no layer, for an unknown cause. So the zero of these shifts is unsure by about that much, and those from the blank were mostly more negative than the measured ones.", "threshold_shift_of_all_cells_V": {"mean": -0.709, "standard_error": 0.071, "cells": 123, "mean_from_the_stack_with_no_layer": -0.44}, "r2SCAN": {"vacuum_step_hafnia_less_silica_eV": -0.437, "slab_gap_eV": 1.206, "highest_filled_state_shares": {"O": 0.95, "Si": 0.0, "Hf": 0.04, "Sr": 0.0, "Ce": 0.0}, "lowest_empty_state_shares": {"O": 0.04, "Si": 0.0, "Hf": 0.0, "Sr": 0.0, "Ce": 0.96}, "threshold_shift_V": -1.243, "largest_force_left_eV_per_angstrom": 0.204, "dopants": {"Ce": {"effective_coordination_number": 4.98, "oxygen_bond_angstrom": 2.223, "share_of_its_oxygens_on_Si": 0.56, "share_of_its_oxygens_on_Hf": 0.39}, "Sr": {"effective_coordination_number": 6.25, "oxygen_bond_angstrom": 2.571, "share_of_its_oxygens_on_Si": 0.39, "share_of_its_oxygens_on_Hf": 0.65}}, "Si_O_Si_bridges": 41, "oxygens_on_one_Si": 14, "O_O_bonds": 0}, "structure_from_the_learned_potentials": {"cell_angstrom": [10.5, 10.5, 29.0], "elements": "O O Si O O Si O Si Si O O O Si O O O O O O O O O O Si O O O O O Si Si O Si Si O O O O Si O O O O Si Si O Si Si Si O O Si Si O Si O O O Si O O O Si O Si O O Si O O O Si O O Hf O O O Hf O Hf O O O O O O Hf O O Hf O O O O O Hf O Hf O Hf O Hf O Hf Hf O Hf Hf Hf O Hf O O Hf O O Hf O Hf O Hf O O O O O O O O Hf Hf O Hf O O O O Hf O Hf O O O O Sr O O O O O Ce O Ce O Ce Sr O Sr O O Ce O Sr", "tags": "10111001000001111011110001100110010111100010001010000010110100100001101012122121121112211211112112221122221222212121212211221221111211122221121211111111111111111111", "positions_angstrom": [[6.303, 9.814, 14.081], [4.267, 9.809, 8.627], [4.27, 0.206, 11.574], [3.164, 4.969, 13.99], [3.689, 0.927, 12.922], [1.011, 0.326, 6.58], [6.202, 9.382, 6.706], [0.159, 9.274, 14.299], [4.406, 6.244, 7.048], [1.91, 1.123, 5.478], [3.037, 5.492, 7.439], [6.726, 3.792, 5.019], [10.164, 8.204, 6.467], [0.989, 6.207, 9.9], [7.851, 9.057, 11.271], [0.177, 7.619, 14.379], [8.619, 1.935, 11.71], [7.624, 4.59, 7.437], [2.304, 8.649, 9.965], [1.133, 9.866, 13.147], [9.411, 7.887, 16.549], [3.058, 0.572, 10.436], [8.337, 10.475, 7.697], [10.288, 6.881, 9.008], [7.386, 8.302, 8.745], [1.862, 3.868, 9.15], [4.64, 5.1, 11.846], [5.408, 3.419, 7.3], [9.9, 5.67, 8.002], [9.489, 6.832, 15.284], [5.418, 5.749, 10.544], [10.489, 1.35, 7.285], [3.357, 1.663, 6.005], [1.049, 4.628, 10.314], [8.288, 2.269, 6.365], [10.096, 3.916, 10.524], [1.976, 4.447, 11.66], [8.001, 3.011, 17.818], [7.736, 7.823, 10.262], [9.252, 4.658, 5.515], [2.946, 2.609, 7.286], [0.332, 9.541, 5.854], [4.24, 6.862, 10.122], [2.288, 4.052, 7.614], [7.985, 3.82, 6.046], [8.599, 2.178, 9.001], [9.494, 2.362, 10.416], [4.647, 9.438, 7.086], [2.758, 10.011, 9.177], [0.233, 6.815, 5.832], [1.908, 10.267, 7.804], [6.268, 4.406, 8.29], [8.918, 1.454, 7.603], [4.84, 5.424, 5.682], [1.631, 9.285, 17.008], [10.433, 8.205, 8.081], [9.955, 5.377, 15.694], [6.091, 4.32, 9.898], [7.622, 9.087, 7.36], [9.176, 7.11, 10.135], [4.16, 0.255, 6.232], [5.475, 5.844, 8.257], [3.124, 5.357, 12.446], [4.175, 7.852, 6.838], [10.364, 5.351, 6.47], [8.543, 8.26, 6.307], [1.026, 4.237, 6.613], [3.312, 7.864, 10.996], [5.769, 0.622, 11.308], [4.233, 2.712, 5.088], [4.12, 9.06, 11.795], [5.255, 3.833, 5.704], [0.307, 6.054, 18.37], [6.597, 0.812, 23.921], [9.494, 4.375, 18.622], [6.6, 4.312, 23.931], [1.346, 0.81, 23.922], [2.994, 2.589, 18.387], [2.641, 9.552, 23.553], [7.913, 0.824, 19.746], [6.867, 6.038, 19.86], [9.367, 2.56, 22.162], [0.289, 0.812, 20.241], [3.05, 5.997, 18.238], [5.224, 9.622, 18.416], [9.038, 7.812, 23.974], [6.645, 6.058, 21.969], [4.128, 4.29, 18.649], [5.476, 4.305, 20.296], [6.642, 9.562, 21.964], [1.692, 6.191, 19.837], [3.981, 4.185, 16.493], [5.457, 7.879, 16.35], [2.791, 8.039, 19.621], [6.646, 2.568, 21.967], [7.964, 7.015, 14.74], [6.944, 2.546, 19.883], [1.394, 6.056, 21.969], [2.644, 2.556, 23.555], [6.598, 7.813, 23.923], [6.809, 9.562, 19.794], [0.468, 9.14, 18.176], [7.893, 9.558, 23.548], [4.114, 9.554, 22.162], [10.48, 0.81, 22.448], [7.894, 2.558, 23.552], [7.766, 0.638, 16.194], [7.894, 6.059, 23.554], [2.642, 6.054, 23.557], [10.479, 7.809, 22.448], [3.787, 7.806, 23.98], [4.162, 0.908, 18.627], [3.792, 4.304, 23.981], [8.002, 9.206, 18.143], [5.228, 7.806, 22.452], [0.262, 7.828, 20.332], [4.116, 6.056, 22.169], [6.57, 2.1, 16.563], [1.345, 7.806, 23.924], [10.482, 4.309, 22.452], [5.561, 5.905, 18.255], [1.603, 9.696, 19.915], [9.038, 0.806, 23.973], [9.365, 9.56, 22.156], [8.063, 4.265, 20.104], [3.786, 0.801, 23.975], [1.396, 2.566, 21.968], [6.154, 3.242, 15.048], [2.705, 4.38, 20.118], [4.682, 1.215, 16.292], [4.403, 7.662, 18.214], [5.233, 4.308, 22.456], [0.895, 9.876, 15.69], [1.532, 2.601, 19.832], [5.469, 0.854, 20.322], [4.118, 2.558, 22.168], [1.392, 9.557, 21.966], [9.041, 4.307, 23.975], [5.227, 0.806, 22.45], [8.006, 7.772, 20.169], [9.391, 7.709, 18.644], [1.349, 4.309, 23.93], [5.47, 7.702, 20.142], [9.366, 6.059, 22.165], [0.346, 1.449, 10.527], [6.471, 5.556, 15.972], [8.215, 6.036, 18.242], [0.197, 4.33, 20.335], [0.284, 2.87, 18.248], [5.553, 2.523, 18.364], [2.837, 0.786, 20.176], [3.882, 2.873, 14.886], [2.722, 6.94, 12.206], [7.39, 9.008, 15.844], [2.662, 8.11, 16.608], [1.437, 1.402, 12.414], [3.988, 9.371, 14.648], [2.503, 10.363, 17.848], [9.528, 0.833, 17.925], [6.691, 6.706, 10.813], [1.826, 2.389, 14.152], [7.539, 0.177, 12.549], [9.14, 9.805, 14.164], [1.836, 5.703, 16.054]]}, "structure_after_r2SCAN": {"cell_angstrom": [10.5, 10.5, 29.0], "elements": "O O Si O O Si O Si Si O O O Si O O O O O O O O O O Si O O O O O Si Si O Si Si O O O O Si O O O O Si Si O Si Si Si O O Si Si O Si O O O Si O O O Si O Si O O Si O O O Si O O Hf O O O Hf O Hf O O O O O O Hf O O Hf O O O O O Hf O Hf O Hf O Hf O Hf Hf O Hf Hf Hf O Hf O O Hf O O Hf O Hf O Hf O O O O O O O O Hf Hf O Hf O O O O Hf O Hf O O O O Sr O O O O O Ce O Ce O Ce Sr O Sr O O Ce O Sr", "tags": "10111001000001111011110001100110010111100010001010000010110100100001101012122121121112211211112112221122221222212121212211221221111211122221121211111111111111111111", "positions_angstrom": [[5.958, 9.594, 13.748], [4.267, 9.809, 8.627], [4.061, 0.262, 11.569], [3.14, 5.013, 13.912], [3.271, 0.776, 12.901], [1.011, 0.326, 6.58], [6.202, 9.382, 6.706], [-0.236, 8.801, 13.857], [4.406, 6.244, 7.048], [1.91, 1.123, 5.478], [3.037, 5.492, 7.439], [6.726, 3.792, 5.019], [10.164, 8.204, 6.467], [0.987, 6.201, 9.882], [7.75, 9.174, 11.184], [-0.3, 7.153, 14.002], [8.88, 1.779, 11.734], [7.624, 4.59, 7.437], [2.275, 8.62, 9.883], [0.631, 9.387, 12.612], [9.001, 7.668, 16.12], [2.945, 0.585, 10.369], [8.337, 10.475, 7.697], [10.288, 6.881, 9.008], [7.386, 8.302, 8.745], [1.861, 3.86, 9.14], [4.663, 5.17, 11.832], [5.408, 3.419, 7.3], [9.9, 5.67, 8.002], [8.982, 6.465, 14.996], [5.441, 5.788, 10.516], [10.489, 1.35, 7.285], [3.357, 1.663, 6.005], [1.051, 4.623, 10.298], [8.288, 2.269, 6.365], [10.109, 3.893, 10.516], [2.0, 4.506, 11.611], [7.631, 2.84, 17.29], [7.74, 7.87, 10.265], [9.252, 4.658, 5.515], [2.946, 2.609, 7.286], [0.332, 9.541, 5.854], [4.246, 6.879, 10.075], [2.288, 4.052, 7.614], [7.985, 3.82, 6.046], [8.599, 2.178, 9.001], [9.544, 2.34, 10.356], [4.647, 9.438, 7.086], [2.744, 10.001, 9.15], [0.233, 6.815, 5.832], [1.908, 10.267, 7.804], [6.268, 4.406, 8.29], [8.918, 1.454, 7.603], [4.84, 5.424, 5.682], [1.248, 9.074, 16.556], [10.433, 8.205, 8.081], [9.444, 5.045, 15.554], [6.109, 4.338, 9.898], [7.622, 9.087, 7.36], [9.191, 7.165, 10.15], [4.16, 0.255, 6.232], [5.475, 5.844, 8.257], [3.126, 5.408, 12.376], [4.175, 7.852, 6.838], [10.364, 5.351, 6.47], [8.543, 8.26, 6.307], [1.026, 4.237, 6.613], [3.299, 7.88, 10.918], [5.52, 0.849, 11.431], [4.233, 2.712, 5.088], [4.068, 9.109, 11.681], [5.255, 3.833, 5.704], [-0.078, 5.957, 17.895], [6.137, 0.677, 23.439], [9.073, 4.259, 18.024], [6.14, 4.176, 23.449], [0.886, 0.675, 23.439], [2.591, 2.422, 17.956], [2.181, 9.417, 23.07], [7.49, 0.688, 19.24], [6.451, 5.891, 19.378], [8.907, 2.425, 21.68], [-0.15, 0.679, 19.732], [2.646, 5.812, 17.839], [4.828, 9.456, 17.94], [8.578, 7.677, 23.491], [6.185, 5.923, 21.487], [3.727, 4.117, 18.249], [5.072, 4.16, 19.836], [6.182, 9.426, 21.482], [1.252, 6.014, 19.391], [3.583, 3.957, 16.141], [5.003, 7.745, 15.894], [2.344, 7.903, 19.152], [6.186, 2.433, 21.485], [7.477, 6.657, 14.43], [6.535, 2.413, 19.425], [0.934, 5.921, 21.487], [2.184, 2.42, 23.073], [6.138, 7.678, 23.44], [6.378, 9.438, 19.336], [0.05, 9.024, 17.681], [7.433, 9.423, 23.066], [3.654, 9.419, 21.68], [10.02, 0.674, 21.966], [7.434, 2.423, 23.07], [7.367, 0.513, 15.565], [7.434, 5.924, 23.072], [2.182, 5.918, 23.075], [10.019, 7.674, 21.966], [3.327, 7.671, 23.497], [3.756, 0.745, 18.157], [3.332, 4.169, 23.499], [7.611, 9.1, 17.665], [4.768, 7.671, 21.969], [-0.174, 7.697, 19.864], [3.656, 5.921, 21.686], [6.204, 1.959, 16.099], [0.886, 7.67, 23.442], [10.023, 4.174, 21.97], [5.153, 5.745, 17.755], [1.165, 9.556, 19.462], [8.578, 0.671, 23.49], [8.905, 9.425, 21.674], [7.643, 4.116, 19.556], [3.326, 0.666, 23.493], [0.936, 2.43, 21.486], [5.672, 2.984, 14.54], [2.282, 4.207, 19.692], [4.315, 1.0, 15.878], [3.969, 7.486, 17.813], [4.773, 4.173, 21.973], [0.616, 9.51, 15.12], [1.084, 2.467, 19.349], [5.043, 0.704, 19.846], [3.659, 2.423, 21.686], [0.932, 9.422, 21.483], [8.582, 4.172, 23.493], [4.768, 0.671, 21.967], [7.552, 7.677, 19.714], [8.98, 7.581, 18.23], [0.889, 4.173, 23.448], [5.018, 7.544, 19.674], [8.906, 5.924, 21.683], [0.387, 1.428, 10.278], [5.502, 5.419, 15.17], [7.821, 5.955, 17.834], [-0.24, 4.214, 19.812], [-0.096, 2.755, 17.721], [5.165, 2.365, 17.894], [2.409, 0.6, 19.68], [3.402, 2.599, 14.592], [2.734, 6.998, 12.171], [6.998, 8.746, 15.516], [2.254, 7.852, 16.243], [0.929, 1.027, 12.303], [3.626, 9.164, 14.421], [2.13, 10.221, 17.262], [9.124, 0.722, 17.42], [6.709, 6.736, 10.813], [1.307, 2.256, 13.887], [7.301, 0.201, 12.573], [8.783, 9.453, 13.861], [1.377, 5.479, 15.741]]}, "run_times": ["melt and quench of 2 cells with the learned potential PET-MAD, 64 runs (164 atoms): 2,319 to 6,924 s each on 4 vCPUs (AMD EPYC, Intel Xeon).", "r²SCAN relaxation, 128 runs (164 atoms): 512 to 8,379 s each on 16 vCPUs (AMD EPYC, Intel Xeon).", "HSE06 single point, 4 runs (164 atoms): 915 to 1,430 s each on 16 vCPUs (Intel Xeon)."]}